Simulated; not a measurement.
{"formula": "Ta14AuS2", "space_group": "R-3", "property": "surface energy and work function", "of": {"face": "(1 0 -1 1)", "terminations": ["half a plane of Ta, with Au at 0.25 Å beneath it as cut", "half a plane of Ta, with Ta at 0.63 Å and Ta at 0.71 Å beneath it as cut"]}, "method": {"name": "r²SCAN on a slab", "program": "dft", "known_error": "In our r²SCAN tests, work functions were 0.2 eV too low on average and up to 0.7 (37 faces of 16 crystals), and five elements' mean surface energies within 21% of measurement; compounds' are untested."}, "notes": ["The surface stress is rough: in our test on one face of a metal, it went from 0.8 to 1.9 N/m with the mesh and the thickness.", "The cut leaves half of one plane on each side, and a face that ends in a whole plane can have very different values.", "The slab's two sides differ, so its energy and stress are their means, and any pair of numbers is in the order of the terminations.", "The slab is bare and stoichiometric. A learned potential (PET-OMat) chose its cut and starting positions, from which r²SCAN relaxed it, with its middle held. A reconstruction may have been missed, and no other thickness was tried.", "The values leave out spin–orbit coupling."], "structure": {"cell": {"a": 7.437, "c": 18.39}, "sites": [["Ta", "6c", 0, 0, 0.4198], ["Ta", "18f", 0.0057, 0.2598, 0.7046], ["Ta", "18f", 0.0337, 0.7639, 0.1249], ["Au", "3a", 0, 0, 0], ["S", "6c", 0, 0, 0.2111]], "relaxed_in": "r²SCAN", "starting_structure": "a calculated one from the Materials Cloud three-dimensional crystals database, as copied in the data set Massive Atomic Diversity", "slab": {"atoms": 68, "thickness_A": 12.2, "surface_cell": {"a": 7.48, "b": 12.91, "gamma": 90.4}}}, "values": {"mean_surface_energy_J_per_m2": 2.48, "work_function_eV": [4.16, 4.01], "mean_tensile_surface_stress_averaged_over_directions_N_per_m": 2.9, "outer_atoms_move_out_from_slab_middle_A": [{"Ta": -0.31}, {"Ta": -0.34}]}, "ground_state": {"method": "r²SCAN", "program": "dft", "energy_above_hull_meV_per_atom": 3, "magnetic_order": "none"}, "notes_on_the_results": {"notes": ["The cut breaks 39.3 Ta–Ta (2.62 to 3.33 Å), 11.4 Ta–Au (2.86 to 2.98 Å) and 9.3 Ta–S (2.46 to 2.99 Å) bonds per nm², for the two new faces together.", "Another cut of this face gives 2.43 J/m², as the mean of its two sides.", "Another cut of this face gives 2.54 J/m²."]}, "run_times": {"this_property": ["The learned potential PET-OMat, first guess at the structure, which DFT may not use (17 atoms): 12 s on 4 vCPUs (AMD EPYC).", "The learned potential PET-OMat, screening and relaxations of candidate slabs, 5 runs: from 58 s (at most 112 atoms, 1 face) to 4.5 min (at most 112 atoms, 15 faces) on 16 vCPUs (AMD EPYC), summing to 10 min.", "r²SCAN relaxation in a fixed cell, 6 runs (cell with vacuum): from 40 s (34 atoms, 25 k-points, 5 steps) to 5.2 min (68 atoms, 15 k-points, 8 steps) on 16 vCPUs (Intel Xeon), summing to 14 min.", "r²SCAN single point, 10 runs: from 32 s (34 atoms, 64 k-points, cell with vacuum) to 4.4 min (68 atoms, 40 k-points, cell with vacuum) on 16 vCPUs, summing to 21 min.", "Together these used 12 vCPU-hours.", "These runs were for 6 cuts of its faces together."]}}